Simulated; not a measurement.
{"material": "GaN with Mg on 4.17% of the cation sites and Zr on 4.17% of the cation sites, stress-free", "series": ["Wurtzites with 2 Mg on cation sites and 2 Zr on cation sites, in a cell of 48 formula units, stress-free: the host changes", "GaN with 2 Mg on cation sites and 2 X on cation sites, in a cell of 48 formula units, stress-free: the element X changes", "GaN with 2 X on cation sites and 2 Zr on cation sites, in a cell of 48 formula units, stress-free: the element X changes", "GaN with n Mg on cation sites and n Zr on cation sites, in a cell of 48 formula units, stress-free: the number n changes"], "method": "Plane-wave PAW DFT in our DFT code, with static nuclei, in a neutral periodic cell of 48 formula units, Ga44Mg2Zr2N48. Structures were searched with the learned potential PET-MAD, which also proposed the steps, and relaxed on r²SCAN+rVV10's forces at the k-point (¼, ¼, ¼). Values in r²SCAN, PBEsol and LDA are each relaxed again in that functional, on its own lattice, and HSE06's are single points on the r²SCAN+rVV10 structures. Energies, gaps and charges are taken on four k-points that include Γ, after a search for lower electronic states, which also tries spin in the main method, and in the others if the gap is narrow. A gap is between the last filled and the first empty level there, a defect's included. The smooth cutoff is centred at 570 eV, or 510 eV in HSE06. The cell's size and c/a are free, and it keeps its hexagonal or cubic shape. The cations are in one fixed quasi-random arrangement. Coordinations are Hoppe's effective ones, with their weighted bond lengths. The layered structure is the wurtzite's own cell, relaxed with each column's mean buckling held at zero, so it needn't be a minimum. Rock salt and zinc blende have a quasi-random arrangement of their own. Two cells' levels are lined up by the mean electrostatic potential at their N atoms. There is no vibrational, surface or interface energy.", "known_errors": ["The checks against measurements give mean differences, for r²SCAN+rVV10 unless another method is named. Our marks were set beforehand. A value's is in brackets, and changes between compositions or stresses have to be within 50% of their size, with 80% going the right way.", "The lattice constant a, against AlScN and GaScN films: 0.8% off on 13 values (mark 1%); the changes are 31% off; 9 of 9 go the right way. This met our marks.", "The ratio c/a, against AlScN, AlBN, GaScN and ZnMgO films: 0.9% off on 20 values (mark 1.5%); the changes are 33% off; 12 of 12 go the right way. This met our marks.", "The HSE06 gap, against AlScN, AlBN, AlYN and ZnMgO films: 12% off on 13 values (mark 10%); the changes are 39% off; 7 of 8 go the right way. This missed our marks.", "The dopant's share past which rock salt is lower than wurtzite, against where it first appears in films: 33% off on 4 values (mark 25%). This missed our marks. It's 49% against 35 to 40% in AlScN, 37% against 58% in ZnMgO, and 19% against 30% in AlCrN.", "Other dopants weren't checked, nor the effects of vacancies or strain.", "VASP's r²SCAN+rVV10 differs by 1% on 7 energies (of 339 meV per formula unit on average).", "In undoped crystals, on 33 energies (of 350 meV per formula unit on average), the differences from the RPA are 3% for r²SCAN+rVV10, 5% for r²SCAN, 9% for PBEsol, 6% for LDA and 4% for HSE06.", "A doped cell's stress-free phases are searched twice, the second time harder. So a lower form may remain.", "Another quasi-random arrangement of the dopants changed 36 energies between phases by 5% on average, and 27 meV per formula unit at most."], "energy_over_the_wurtzite_phase_meV_per_formula_unit": {"layered hexagonal (held flat)": {"r²SCAN+rVV10": 414.6, "r²SCAN": 421.2, "PBEsol": 393.5, "LDA": 408.2, "HSE06": 415.7, "methods_agree_on_the_sign": "yes"}, "rock salt": {"r²SCAN+rVV10": 758.1, "r²SCAN": 813.2, "PBEsol": 725.7, "LDA": 739.5, "HSE06": 819.8, "methods_agree_on_the_sign": "yes"}, "zinc blende": {"r²SCAN+rVV10": 28.5, "r²SCAN": 28.8, "PBEsol": 25.7, "LDA": 25.2, "HSE06": 34.1, "methods_agree_on_the_sign": "yes"}}, "lowest_of_these": {"r²SCAN+rVV10": "wurtzite", "r²SCAN": "wurtzite", "PBEsol": "wurtzite", "LDA": "wurtzite", "HSE06": "wurtzite"}, "changes": {"from": "GaN, stress-free", "the layered hexagonal (held flat) phase's energy over the wurtzite phase's, in meV per formula unit": {"r²SCAN+rVV10": -75.6, "r²SCAN": -74.2, "PBEsol": -74.6, "LDA": -78.8, "HSE06": -74.0, "methods_agree_on_the_sign": "yes"}, "the rock salt phase's energy over the wurtzite phase's, in meV per formula unit": {"r²SCAN+rVV10": -133.2, "r²SCAN": -133.9, "PBEsol": -134.8, "LDA": -141.1, "HSE06": -135.3, "methods_agree_on_the_sign": "yes"}, "the zinc blende phase's energy over the wurtzite phase's, in meV per formula unit": {"r²SCAN+rVV10": 14.8, "r²SCAN": 14.8, "PBEsol": 14.1, "LDA": 14.4, "HSE06": 15.2, "methods_agree_on_the_sign": "yes"}, "the wurtzite phase's gap, in eV": {"r²SCAN+rVV10": 0.02, "r²SCAN": 0.02, "PBEsol": 0.02, "LDA": 0.0, "HSE06": 0.0, "methods_agree_on_the_sign": "too close to tell"}, "the wurtzite phase's last filled and first empty levels, in eV": {"HSE06": [-0.08, -0.08]}}, "phases": {"wurtzite": {"search": "PET-MAD relaxed 51 starts, of which 51 kept this phase, and r²SCAN+rVV10 refined 2.", "r²SCAN+rVV10": {"a_A": 3.202, "c_A": 5.189, "c_over_a": 1.62, "mean_u": 0.378, "least_and_most_buckling_of_a_column_A": [0.56, 0.66], "volume_per_cation_site_A3": 23.04, "by_element": {"Ga": {"coordination": 4.0, "bond_A": 1.947, "bader_charge_e": 1.66}, "Mg": {"coordination": 4.0, "bond_A": 2.045, "bader_charge_e": 1.7}, "Zr": {"coordination": 4.0, "bond_A": 2.056, "bader_charge_e": 2.31}, "N": {"coordination": 4.0, "bond_A": 1.954, "bader_charge_e": -1.69}}}, "r²SCAN": {"a_A": 3.209, "c_A": 5.2}, "PBEsol": {"a_A": 3.208, "c_A": 5.199}, "LDA": {"a_A": 3.178, "c_A": 5.154}, "gap_eV": {"r²SCAN+rVV10": 2.39, "r²SCAN": 2.38, "PBEsol": 1.91, "LDA": 2.13, "HSE06": 3.26}}, "layered hexagonal (held flat)": {"r²SCAN+rVV10": {"a_A": 3.331, "c_A": 4.684, "c_over_a": 1.406, "mean_u": 0.5, "least_and_most_buckling_of_a_column_A": [0.0, 0.0], "volume_per_cation_site_A3": 22.51, "by_element": {"Ga": {"coordination": 3.6, "bond_A": 1.945, "bader_charge_e": 1.7}, "Mg": {"coordination": 4.2, "bond_A": 2.078, "bader_charge_e": 1.71}, "Zr": {"coordination": 4.4, "bond_A": 2.09, "bader_charge_e": 2.34}, "N": {"coordination": 3.6, "bond_A": 1.955, "bader_charge_e": -1.73}}}, "r²SCAN": {"a_A": 3.332, "c_A": 4.725}, "PBEsol": {"a_A": 3.337, "c_A": 4.695}, "LDA": {"a_A": 3.309, "c_A": 4.646}, "gap_eV": {"r²SCAN+rVV10": 1.86, "r²SCAN": 1.83, "PBEsol": 1.38, "LDA": 1.64, "HSE06": 2.68}, "last_filled_and_first_empty_levels'_shifts_from_the_wurtzite_phase_eV": {"HSE06": [0.57, -0.01]}}, "rock salt": {"search": "PET-MAD relaxed 51 starts, of which 51 kept this phase, and r²SCAN+rVV10 refined 2.", "r²SCAN+rVV10": {"a_A": 4.237, "volume_per_cation_site_A3": 19.01, "by_element": {"Ga": {"coordination": 5.9, "bond_A": 2.109, "bader_charge_e": 1.75}, "Zr": {"coordination": 6.0, "bond_A": 2.183, "bader_charge_e": 2.41}, "Mg": {"coordination": 6.0, "bond_A": 2.19, "bader_charge_e": 1.72}, "N": {"coordination": 5.9, "bond_A": 2.115, "bader_charge_e": -1.78}}}, "r²SCAN": {"a_A": 4.246}, "PBEsol": {"a_A": 4.246}, "LDA": {"a_A": 4.208}, "gap_eV": {"r²SCAN+rVV10": 1.27, "r²SCAN": 1.24, "PBEsol": 0.66, "LDA": 0.71, "HSE06": 2.02}, "last_filled_and_first_empty_levels'_shifts_from_the_wurtzite_phase_eV": {"HSE06": [0.21, -1.03]}}, "zinc blende": {"search": "PET-MAD relaxed 51 starts, of which 51 kept this phase, and r²SCAN+rVV10 refined 2.", "r²SCAN+rVV10": {"a_A": 4.519, "volume_per_cation_site_A3": 23.07, "by_element": {"Ga": {"coordination": 4.0, "bond_A": 1.948, "bader_charge_e": 1.65}, "Zr": {"coordination": 4.0, "bond_A": 2.054, "bader_charge_e": 2.29}, "Mg": {"coordination": 4.0, "bond_A": 2.037, "bader_charge_e": 1.69}, "N": {"coordination": 4.0, "bond_A": 1.955, "bader_charge_e": -1.68}}}, "r²SCAN": {"a_A": 4.528}, "PBEsol": {"a_A": 4.527}, "LDA": {"a_A": 4.485}, "gap_eV": {"r²SCAN+rVV10": 1.94, "r²SCAN": 1.94, "PBEsol": 1.48, "LDA": 1.69, "HSE06": 2.83}, "last_filled_and_first_empty_levels'_shifts_from_the_wurtzite_phase_eV": {"HSE06": [0.23, -0.2]}}}, "r²SCAN+rVV10_structure_of_the_wurtzite_phase": {"cell_A": [[9.607, 0.0, 0.0], [0.0, 11.094, 0.0], [0.0, 0.0, 10.378]], "fractional_positions": {"Ga": "0.0004 0.0011 0.9996; 0.1668 0.2493 0.9987; 0.0011 0.1665 0.2503; 0.1623 0.4143 0.2464; 0.0002 0.9993 0.5003; 0.1650 0.2458 0.5008; 0.0000 0.1668 0.7496; 0.1648 0.4158 0.7527; 0.9991 0.5000 0.9994; 0.1654 0.7508 0.9992; 0.0044 0.6664 0.2516; 0.1651 0.9177 0.2512; 0.9947 0.4993 0.5025; 0.1623 0.7562 0.5013; 0.0005 0.6661 0.7496; 0.1673 0.9184 0.7511; 0.3325 0.0009 0.9996; 0.4997 0.2492 0.9995; 0.3317 0.1678 0.2513; 0.5016 0.4091 0.2470; 0.5018 0.2433 0.5017; 0.3347 0.1639 0.7493; 0.3343 0.4993 0.0024; 0.4970 0.7526 0.9946; 0.3285 0.6710 0.2474; 0.4982 0.9223 0.2515; 0.5015 0.7574 0.5046; 0.3311 0.6687 0.7516; 0.4984 0.9194 0.7503; 0.6671 0.0005 0.9995; 0.8334 0.2487 0.9991; 0.6676 0.1652 0.2501; 0.8367 0.4113 0.2508; 0.6680 0.9989 0.5004; 0.8334 0.2479 0.5009; 0.6654 0.1654 0.7489; 0.8334 0.4161 0.7502; 0.6659 0.4957 0.9958; 0.8370 0.7525 0.9954; 0.8366 0.9220 0.2513; 0.6730 0.4973 0.5064; 0.8361 0.7522 0.5040; 0.6682 0.6664 0.7509; 0.8342 0.9184 0.7500", "Mg": "0.3328 0.0014 0.4989; 0.5009 0.4140 0.7523", "Zr": "0.3326 0.4995 0.4941; 0.6668 0.6677 0.2459", "N": "0.0008 0.0022 0.1873; 0.1655 0.2501 0.1867; 0.9987 0.1652 0.4385; 0.1542 0.4126 0.4350; 0.0001 0.0007 0.6890; 0.1666 0.2504 0.6894; 0.0000 0.1669 0.9379; 0.1664 0.4173 0.9413; 0.9982 0.5009 0.1881; 0.1649 0.7508 0.1872; 0.9990 0.6649 0.4399; 0.1581 0.9150 0.4354; 0.0000 0.4995 0.6900; 0.1651 0.7513 0.6895; 0.0004 0.6660 0.9380; 0.1655 0.9164 0.9405; 0.3314 0.0013 0.1890; 0.5005 0.2454 0.1882; 0.3323 0.1763 0.4354; 0.5127 0.4120 0.4364; 0.3320 0.9984 0.6959; 0.5002 0.2418 0.6864; 0.3328 0.1671 0.9394; 0.4982 0.4160 0.9488; 0.3333 0.5004 0.1967; 0.4908 0.7556 0.1840; 0.3334 0.6780 0.4363; 0.5088 0.9152 0.4357; 0.3253 0.5042 0.6890; 0.5002 0.7501 0.6921; 0.3317 0.6663 0.9401; 0.5004 0.9181 0.9395; 0.6680 0.9992 0.1877; 0.8344 0.2478 0.1880; 0.6694 0.1645 0.4376; 0.8339 0.4145 0.4383; 0.6680 0.9982 0.6889; 0.8333 0.2496 0.6888; 0.6670 0.1664 0.9384; 0.8343 0.4155 0.9389; 0.6691 0.4911 0.1870; 0.8435 0.7556 0.1858; 0.6674 0.6659 0.4448; 0.8340 0.9159 0.4389; 0.6741 0.5035 0.6900; 0.8347 0.7515 0.6912; 0.6672 0.6669 0.9440; 0.8339 0.9179 0.9383"}}, "run_times": ["one phase's search with PET-MAD, and its r²SCAN+rVV10 relaxations in our DFT code, 6 runs (96 atoms): 103 to 163 s each on 8 vCPUs (AMD EPYC).", "one route's r²SCAN+rVV10 relaxations and elastic bands in our DFT code, with starts and steps from PET-MAD (96 atoms): 797 s on 8 vCPUs (AMD EPYC).", "r²SCAN+rVV10 single points in our DFT code, with a search for lower electronic states and Bader charges (96 atoms): 1,302 s on 8 vCPUs (Intel Xeon).", "the phases, bands and saddle relaxed again in r²SCAN, in our DFT code, with steps from PET-MAD (96 atoms): 1,392 s on 8 vCPUs (Intel Xeon).", "r²SCAN single points in our DFT code, with a search for lower electronic states (96 atoms): 770 s on 8 vCPUs (Intel Xeon).", "the phases, bands and saddle relaxed again in PBEsol, in our DFT code, with steps from PET-MAD (96 atoms): 959 s on 8 vCPUs (Intel Xeon).", "PBEsol single points in our DFT code, with a search for lower electronic states (96 atoms): 334 s on 8 vCPUs (Intel Xeon).", "the phases, bands and saddle relaxed again in LDA, in our DFT code, with steps from PET-MAD (96 atoms): 589 s on 8 vCPUs (Intel Xeon).", "LDA single points in our DFT code, with a search for lower electronic states (96 atoms): 85 s on 8 vCPUs (AMD EPYC).", "HSE06 single points in our DFT code, with a search for lower electronic states (96 atoms): 64 s on one H100."]}